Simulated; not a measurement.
{"formula": "Cs2BaPu3O12", "space_group": "P-1", "property": "Bader charges", "method": {"name": "r²SCAN+U (U = 1 eV on Pu), with Bader's analysis of the density", "program": "our DFT code", "known_error": "In our tests on over 100 crystals, our DFT code's and VASP's mean charges of an element differed by 0.01 e in the median, and by about 0.3 e at most, in perchlorates, where our DFT code's match a calculation with all the electrons."}, "notes": ["Sites are numbered by element in the order of the structure's list, and are given only where an element's atoms differ by 0.05 e or more.", "A Bader charge is not an oxidation state: in a salt it's usually smaller, and in an alloy it also counts how the atoms share the space.", "Our own script averages the atoms' charges, and gives any maximum of the density on a bond between two like atoms of a non-metal or metalloid to those atoms.", "The values leave out spin–orbit coupling.", "The remaining notes are on the crystal's structure and ground state.", "An order of f orbitals can distort a crystal far more here than it really does.", "With spin–orbit coupling a gap in r²SCAN+U is usually too narrow, so it needn't be nearer the real one than the gap without.", "r²SCAN+U can choose the wrong magnetic order, or give one to a crystal that really has none."], "caution": "The crystal's structure or ground state is in some doubt; see the notes after the results.", "structure": {"cell": {"a": 7.338, "b": 7.642, "c": 7.671, "alpha": 62.89, "beta": 63.43, "gamma": 63.6}, "sites": [["Cs", "2i", 0.3631, 0.3891, 0.3938], ["Ba", "1a", 0, 0, 0], ["Pu", "1b", 0, 0, 0.5], ["Pu", "1c", 0, 0.5, 0], ["Pu", "1d", 0.5, 0, 0], ["O", "2i", 0.0105, 0.6944, 0.6863], ["O", "2i", 0.1927, 0.9884, 0.5976], ["O", "2i", 0.1971, 0.5935, 0.9872], ["O", "2i", 0.2297, 0.2678, 0.8882], ["O", "2i", 0.2408, 0.8865, 0.26], ["O", "2i", 0.472, 0.8821, 0.8628]], "relaxed_in": "r²SCAN+U (U = 1 eV on Pu)", "starting_structure": "a calculated one from the Alexandria database"}, "values": {"mean_charges_e": {"Cs": 0.91, "Ba": 1.65, "Pu": 2.76, "O": -0.98}, "charges_of_unlike_sites_e": {"Pu1": 2.78, "Pu2": 2.78, "Pu3": 2.72, "O1": -1.02, "O2": -0.9, "O3": -0.9, "O4": -1.08, "O5": -1.09, "O6": -0.87}, "mean_basin_volumes_Å3": {"Cs": 36.9, "Ba": 23.7, "Pu": 13.6, "O": 15.6}}, "ground_state": {"method": "r²SCAN+U", "program": "our DFT code", "energy_above_hull_meV_per_atom": 0, "magnetic_order": "ferrimagnetic", "kind_of_order_is_decided_in_this_method": false}, "notes_on_the_results": {"notes": ["The remaining notes are on the crystal's structure and ground state.", "The crystal's relaxation moved far from the starting structure.", "The crystal's relaxation began in space group R-3m with 18 atoms in the primitive cell, and didn't keep that symmetry.", "The ground state's moments on plutonium are the spins alone, without the orbital moments that spin–orbit coupling brings. The real moments on plutonium, and their order, may be quite different, or they may vanish.", "The magnetic order is undecided, since the lowest states are too close to rank with confidence."]}, "run_times": {"this_property": ["Our DFT code, r²SCAN+U single point with Bader charges (18 atoms, 144 k-points, spin-polarised): 59 s on 16 vCPUs (AMD EPYC)."]}}